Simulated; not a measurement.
{"formula": "FeSbS", "space_group": "P2_1/c", "property": "relaxed structure and formation energy", "method": {"name": "r²SCAN", "program": "dft", "known_error": "On compounds other than oxides and halides in our tests, it missed measured formation enthalpies by 0.06 eV per atom and volumes by 1.6% on average. Its competing phases and elements may have used one too. Put on one zero, their energies agreed within 0.13 meV per atom in nine of ten, but about one magnetic run in fifty ended in another state."}, "notes": ["A learned potential took the relaxation's first steps, and DFT finished it. No distortion of lower symmetry was looked for, except any that an order of spins or orbitals brings, so the crystal may be unstable against one.", "The values with spin–orbit coupling rest on a further run, with no atom moved. All the others leave it out.", "The hull is built from a list of measured and predicted phases of these elements, in the same method. Most of those were relaxed by a learned potential and then loosely by DFT, which in a few left the potential's cell as it was.", "In our tests the cohesive energies of 22 transition metals missed by 0.4 eV per atom on average, and a compound carries its elements' errors in proportion."], "caution": "Some of these results are doubtful; see the notes after them.", "values": {"formation_energy_eV_per_atom": -0.252, "energy_above_hull_meV_per_atom": 114, "cohesive_energy_eV_per_atom": 3.64, "band_gap_eV": 0.84, "gap_is_direct": false, "least_direct_gap_eV": 0.87, "density_g_per_cm3": 7.05, "volume_Å3_per_atom": 16.45, "magnetic_order": "none", "formation_energy_with_spin_orbit_eV_per_atom": -0.251, "band_gap_with_spin_orbit_eV": 0.84, "least_direct_gap_with_spin_orbit_eV": 0.87, "dimensions_of_bonding": 3, "is_polar": false, "nearest_neighbours_Å": {"Fe–S": 2.19, "Fe–Sb": 2.54}, "neighbours": {"Fe": "3 S (1 at 2.19, 1 at 2.22 and 1 at 2.26 Å), 3 Sb (1 at 2.54, 1 at 2.56 and 1 at 2.59 Å) and 1 Fe at 2.66 Å", "Sb": "3 Fe (1 at 2.54, 1 at 2.56 and 1 at 2.59 Å), 3 S (1 at 2.59, 1 at 3.20 and 1 at 3.26 Å) and 1 Sb at 3.18 Å [2 more S at 3.36 to 3.42 Å]", "S": "3 Fe (1 at 2.19, 1 at 2.22 and 1 at 2.26 Å) and 3 Sb (1 at 2.59, 1 at 3.20 and 1 at 3.26 Å)"}, "lowest_mixture_of_other_formulas": [{"formula": "FeS", "space_group": "P4/nmm", "share_of_atoms": 0.667, "formation_energy_eV_per_atom": -0.55, "structure_is_from": "the Materials Project"}, {"formula": "Sb", "share_of_atoms": 0.333}], "energy_above_that_mixture_meV_per_atom": 114}, "measured": ["Measured at an unlisted temperature: a = 6.020 Å, b = 5.930 Å, c = 6.020 Å and β = 112.13° (American Mineralogist 24, 183, 1939; COD 9000017). Cells that old were often given in kX units, and so may be 0.2% too short. The relaxed volume is 0.8% smaller. In the measured cell, the relaxed fractional coordinates put every atom within 0.06 Å of its measured place.", "Measured: density 6.72 g/cm³ (gudmundite, measured on natural mineral).", "Measured: density 6.978 g/cm³ (gudmundite, 298 K, X-ray diffraction).", "Measured: density 6.95 g/cm³ (arsenopyrite type, 298 K, X-ray density).", "Measured: volume 16.59 Å³/atom (diffraction).", "Measured: volume 16.63 Å³/atom (diffraction)."], "structure": {"cell": {"a": 6.018, "b": 5.908, "c": 5.996, "beta": 112.19}, "sites": [["Fe", "4e", 0.1986, 0.0169, 0.1972], ["Sb", "4e", 0.3527, 0.6319, 0.1305], ["S", "4e", 0.1415, 0.137, 0.8288]], "relaxed_in": "r²SCAN", "before_relaxation": {"source": "a measured one from the Crystallography Open Database", "space_group": "P2_1/c", "cell": {"a": 6.02, "b": 5.93, "c": 6.02, "beta": 112.13}, "sites": [["Fe", "4e", 0.2, 0.015, 0.2], ["Sb", "4e", 0.351, 0.631, 0.132], ["S", "4e", 0.144, 0.145, 0.833]]}}, "notes_on_the_results": {"notes": ["Through its 3 S, Fe shares an edge with 1 Fe, and corners with 4 Fe (Fe–S–Fe 128 to 130°) and 9 Sb. Through its 3 S, Sb shares an edge with 1 Sb, and corners with 9 Fe and 4 Sb (Sb–S–Sb 72 to 127°).", "The formation energy is relative to ferromagnetic bcc Fe, rhombohedral Sb and orthorhombic S₈.", "Another structure of this formula, one built by analogy with a form of CoSbS, in space group Pbca, lies 13 meV per atom above the crystal.", "The relaxed crystal is itself among the listed phases, one from the Materials Project, and the Materials Project or the COD lists a sample in its space group.", "No moments survive from a start with parallel spins.", "The band gap is indirect, from a point near k = (0.49, 0, −0.34) to Γ. The least direct gap lies at the zone-boundary point k = (0.5, 0, 0). Here k is in the reciprocal axes of the conventional cell.", "Without spin–orbit coupling, a narrow gap in r²SCAN of a compound of Sb, Te, Hg or Tl can be too wide as well as too narrow."]}, "run_times": {"relaxation_and_ground_state": ["r²SCAN single point, 4 runs (12 atoms): from 6 s (72 k-points) to 25 s (256 k-points) on 4 vCPUs, summing to 60 s.", "r²SCAN relaxation (12 atoms, 96 k-points, 7 steps): 22 s on 4 vCPUs (Intel Xeon 6975P-C).", "r²SCAN single point with band energies, 3 runs (12 atoms, 120 k-points): from 13 s (bands at 17 k-points) to 50 s (bands at 200 k-points) on 4 vCPUs (Intel Xeon), summing to 78 s.", "r²SCAN+SOC single point with band energies (12 atoms, 72 k-points, bands at 14 k-points): 29 s on 4 vCPUs (AMD EPYC 9R45).", "Together these used 13 vCPU-minutes."]}}